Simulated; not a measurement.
{"formula": "Sc3Mn3Al7Si5", "space_group": "P6_3/mmc", "property": "plasma frequency and Fermi velocity", "method": {"name": "r²SCAN", "program": "The DFT code and BoltzTraP2 26.3.1", "known_error": "In our tests on 28 metals, its plasma frequencies missed the measured ones by 13% in the median and were mostly too high, most of all in the magnets Fe and FeSn, at 1.7 and 2.6 times the measured."}, "notes": ["BoltzTraP2 interpolated the bands from 146 irreducible k-points. The sums over the Fermi surface are at 300 K, without spin–orbit coupling. The plasma frequency is Drude's, unscreened. All electrons are taken to have one mean free path λ, which isn't calculated. Correlations that make electrons heavier are left out.", "These are the figures of the magnetic order that is given, and can change much with that order."], "caution": "The crystal's structure or ground state is in some doubt; see the notes after the results.", "values": {"plasma_frequency_eV": 1.37, "rms_fermi_velocity_1e5_m_per_s": 3.07, "resistivity_times_mean_free_path_1e-16_ohm_m2": 87.3, "lowest_plasma_frequency_eV": 1.25, "highest_plasma_frequency_eV": 1.42, "resistivity_times_mean_free_path_along_best_axis_1e-16_ohm_m2": 85.2, "resistivity_times_mean_free_path_along_worst_axis_1e-16_ohm_m2": 91.6}, "structure": {"cell": {"a": 8.278, "c": 8.902}, "sites": [["Sc", "6h", 0.2005, 0.401, 0.25], ["Mn", "6g", 0.5, 0, 0], ["Al", "2b", 0, 0, 0.25], ["Al", "12k", 0.1643, 0.3286, 0.58], ["Si", "4f", "1/3", "2/3", 0.0374], ["Si", "6h", 0.5598, 0.1196, 0.25]], "relaxed_in": "r²SCAN", "starting_structure": "a measured one from the Crystallography Open Database"}, "ground_state": {"method": "r²SCAN", "program": "dft", "energy_above_hull_meV_per_atom": 9, "magnetic_order": "antiferromagnetic"}, "notes_on_the_results": {"notes": ["The plasma frequency is 1.42 eV in the ab plane and 1.25 along c, with a root mean square of 1.37. On their own k-mesh, these sums have 0.11 states per eV and atom at the Fermi level.", "The resistivity times λ is 85.2 × 10⁻¹⁶ Ω m² in the ab plane and 91.6 along c, with a harmonic mean of 87.3.", "The remaining notes are on the crystal's structure and ground state.", "DFT often gives a metal weak moments that the real one lacks, so this one's may not be real."]}, "run_times": {"this_property": ["r²SCAN single point with band energies, 5 runs (36 atoms, 6×6×6 k-mesh, spin-polarised): from 63 s (bands at 65 k-points) to 3.1 min (bands at 320 k-points) on 16 vCPUs (AMD EPYC), summing to 9.9 min.", "BoltzTraP2, band interpolation and Boltzmann transport, 3 runs (36 atoms, 18 bands): from 4 s (34 irreducible k-points) to 4 s (146 irreducible k-points) on 4 vCPUs (AMD EPYC), summing to 12 s.", "Together these used 2.7 vCPU-hours."]}}